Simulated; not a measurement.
{"formula": "AgAu4Ga", "space_group": "Imma", "property": "relaxed structure and formation energy", "method": {"name": "r²SCAN", "program": "dft", "known_error": "On alloys and other crystals with few anions or none in our tests, it missed measured formation enthalpies by 0.05 eV per atom and volumes by 1.5% on average. Its competing phases and elements may have used any of our builds. Put on one zero, their energies agreed within 0.13 meV per atom in nine of ten, but about one magnetic run in fifty ended in another state."}, "notes": ["A learned potential took the relaxation's first steps, and DFT finished it. No distortion of lower symmetry was looked for, except any that an order of spins or orbitals brings, so the crystal may be unstable against one.", "The values with spin–orbit coupling rest on a further run, with no atom moved. All the others leave it out.", "The hull is built from a list of measured and predicted phases of these elements, in the same method. Most of those were relaxed by a learned potential and then loosely by DFT, which in a few left the potential's cell as it was.", "In our tests the cohesive energies of 22 transition metals missed by 0.4 eV per atom on average, and a compound carries its elements' errors in proportion.", "The states at the Fermi level are averaged over about 0.1 eV.", "A label such as Au1 counts that element's sites, in the structure's order.", "The formation energy is relative to fcc Ag, fcc Au and α-Ga.", "Our list of phases has no other structure of this formula, so none was compared."], "structure": {"cell": {"a": 4.695, "b": 16.694, "c": 5.377}, "sites": [["Ag", "4e", 0, 0.25, 0.4076], ["Au", "8h", 0, 0.0808, 0.4212], ["Au", "8h", 0, 0.1639, 0.9059], ["Ga", "4a", 0, 0, 0]], "relaxed_in": "r²SCAN", "before_relaxation": {"source": "a calculated one from the Alexandria database", "space_group": "C2/c", "cell": {"a": 17.519, "b": 5.346, "c": 4.823, "beta": 105.4}, "sites": [["Ag", "4e", 0, 0.16, 0.25], ["Au", "8f", 0.0858, 0.3412, 0.8327], ["Au", "8f", 0.1687, 0.1761, 0.4129], ["Ga", "4c", 0.25, 0.25, 0]]}}, "values": {"formation_energy_eV_per_atom": -0.066, "energy_above_hull_meV_per_atom": 48, "cohesive_energy_eV_per_atom": 3.3, "band_gap_eV": 0.0, "states_at_fermi_level_per_eV_per_atom": 0.29, "unenhanced_sommerfeld_coefficient_mJ_per_K2_per_mol_of_atoms": 0.69, "density_g_per_cm3": 15.21, "volume_Å3_per_atom": 17.56, "magnetic_order": "none", "formation_energy_with_spin_orbit_eV_per_atom": -0.067, "band_gap_with_spin_orbit_eV": 0.0, "states_at_fermi_level_with_spin_orbit_per_eV_per_atom": 0.3, "dimensions_of_bonding": 3, "is_polar": false, "nearest_neighbours_Å": {"Au–Ga": 2.64, "Ag–Au": 2.83}, "neighbours": {"Ag": "10 Au at 2.83 to 3.06 Å and 2 Ag at 2.90 Å [anticuboctahedron]", "Au1": "4 Ga (1 at 2.64, 2 at 2.74 and 1 at 3.39 Å), 1 Ag at 2.83 Å and 7 Au at 2.83 to 3.10 Å [distorted anticuboctahedron]", "Au2": "1 Ga at 2.78 Å, 7 Au at 2.87 to 3.10 Å and 4 Ag (2 at 2.93, 1 at 3.04 and 1 at 3.06 Å) [anticuboctahedron]", "Ga": "10 Au (8 at 2.64 to 2.78 and 2 at 3.39 Å)"}, "shortest_distances_of_other_pairs_Å": {"Ga–Ga": 3.57}, "lowest_mixture_of_other_formulas": [{"formula": "AgAu3", "space_group": "Pm-3m", "share_of_atoms": 0.444, "formation_energy_eV_per_atom": -0.06, "structure_is_from": "the Materials Project"}, {"formula": "Au3Ga2", "space_group": "Pnma", "share_of_atoms": 0.417, "formation_energy_eV_per_atom": -0.187, "structure_is_from": "Alexandria"}, {"formula": "Ag2Au3", "space_group": "P4/m", "share_of_atoms": 0.139, "formation_energy_eV_per_atom": -0.071, "structure_is_from": "OQMD"}], "energy_above_that_mixture_meV_per_atom": 48}, "notes_on_the_results": {"notes": ["The crystal's relaxation began in space group C2/c with 12 atoms in the primitive cell, and ended within 0.03 Å of the higher symmetry of space group Imma.", "No lower state came from starting with parallel spins."]}, "run_times": {"relaxation_and_ground_state": ["The learned potential PET-MAD, first guess at the structure, which DFT may not use (12 atoms): 17 s on 4 vCPUs (AMD EPYC).", "r²SCAN single point, 2 runs (12 atoms): 13 s (48 k-points, spin-polarised) and 22 s (160 k-points, light settings) on 4 vCPUs.", "r²SCAN single point, 2 runs (12 atoms, 160 k-points, spin-polarised, light settings): 6 to 17 s each on 16 vCPUs.", "r²SCAN relaxation, 2 runs (12 atoms): 26 s (405 k-points, 5 steps) and 51 s (216 k-points, 9 steps) on 16 vCPUs (Intel Xeon).", "r²SCAN single point with band energies (12 atoms, 224 k-points, bands at 268 k-points): 16 s on 16 vCPUs (AMD EPYC).", "r²SCAN single point with density of states (12 atoms, 90 k-points, 720-point k-mesh for the density of states): 23 s on 16 vCPUs (Intel Xeon).", "r²SCAN+SOC single point with density of states (12 atoms, 90 k-points, 720-point k-mesh for the density of states): 89 s on 16 vCPUs (Intel Xeon).", "Together these used 64 vCPU-minutes."]}}